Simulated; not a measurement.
{"formula": "LiNi(CO3)(SO4)", "space_group": "P2_1", "property": "magnetic ordering temperature, exchange couplings and magnons", "method": {"name": "r²SCAN+U (U = 2.4 eV on Ni) fit to collinear orders' energies, with a classical Monte Carlo", "program": "The DFT code and UppASD 6.0.2", "known_error": "On oxides and fluorides with a U it was mostly too low, and came within a quarter of the measured ordering temperature for 7 of 9 in our first test but only 1 of 11 in a second, where it gave 0.1 to 2 times the measured one, and it was far too high for a ferromagnetic iodide."}, "notes": ["The couplings are from the energies of collinear orders, with the relaxed crystal held. 16 runs were made, in cells of up to 44 atoms. The k-meshes have 36 to 72 points.", "The Curie–Weiss temperature is much rougher than an ordering temperature, and can have the wrong sign where couplings compete.", "A coupling's neighbours are the number of such pairs that an atom of its first site has, on average.", "With the same couplings, quantum spins S would have mean-field and Curie–Weiss temperatures (S + 1)/S times as large as these classical ones.", "With a U the couplings and magnons may still be too strong. Classical spins order too low, which can hide that in the temperature.", "The remaining notes are on the crystal's structure and ground state.", "In our tests on oxides of divalent Mn or Ni, the gap in r²SCAN with a U was mostly too narrow, by up to 1.8 eV.", "r²SCAN+U can choose the wrong magnetic order, or give one to a crystal that really has none."], "caution": "Some of these results are doubtful; see the notes after them.", "structure": {"cell": {"a": 4.931, "b": 6.433, "c": 8.358, "beta": 93.5}, "sites": [["Li", "2a", 0.2188, 0, 0.2763], ["Ni", "2a", 0.2159, 0.2608, 0.8433], ["C", "2a", 0.2835, 0.2567, 0.5641], ["S", "2a", 0.2727, 0.7654, 0.9168], ["O", "2a", 0.0479, 0.269, 0.625], ["O", "2a", 0.1517, 0.7783, 0.0751], ["O", "2a", 0.1697, 0.5812, 0.8275], ["O", "2a", 0.2082, 0.9474, 0.8184], ["O", "2a", 0.3178, 0.2228, 0.4223], ["O", "2a", 0.427, 0.2427, 0.05], ["O", "2a", 0.4775, 0.2772, 0.6754]], "relaxed_in": "r²SCAN+U (U = 2.4 eV on Ni)", "starting_structure": "a calculated one from the Alexandria database"}, "values": {"neel_temperature_K": 18, "mean_field_temperature_K": 46, "curie_weiss_temperature_K": -17, "model_keeps_the_order": true, "magnon_bandwidth_meV": 31, "mean_spins_with_what_they_induce_μB": {"Ni": 1.0}, "chief_couplings": [{"pair": "Ni–Ni", "distance_Å": 4.74, "neighbours": 2, "spins": "half opposed", "J_meV": -0.08}, {"pair": "Ni–Ni", "distance_Å": 4.92, "neighbours": 2, "spins": "half opposed", "J_meV": -0.09}, {"pair": "Ni–Ni", "distance_Å": 4.93, "neighbours": 2, "spins": "parallel", "J_meV": 1.86}, {"pair": "Ni–Ni", "distance_Å": 6.43, "neighbours": 2, "spins": "opposed", "J_meV": -4.08}, {"pair": "Ni–Ni", "distance_Å": 6.81, "neighbours": 2, "spins": "half opposed", "J_meV": 0.06}, {"pair": "Ni–Ni", "distance_Å": 7.29, "neighbours": 2, "spins": "half opposed", "J_meV": 0.04}, {"pair": "Ni–Ni", "distance_Å": 8.11, "neighbours": 2, "spins": "opposed", "J_meV": 0.05}]}, "ground_state": {"method": "r²SCAN+U", "program": "dft", "energy_above_hull_meV_per_atom": 106, "magnetic_order": "antiferromagnetic"}, "notes_on_the_results": {"notes": ["They are fitted to E = −Σ J e·e over pairs of unit vectors, so a positive J favours parallel spins. There are 7 couplings, out to 8.1 Å, which take in those of longer bonds. The fit has no separate term for one bond within that reach, at 8.11 Å, so its coupling is either missing or taken in by others. The fit misses the energies by 0.02 meV per spin, where those energies span 12 meV per spin.", "All of one atom's couplings add up to: Ni +11.8 meV. In such a sum each counts as positive where it favours this order. In the model, parallel spins lie 8.2 meV per spin above this order, with the structure held.", "In the model this order is stable against every small turn, so no spiral, canting or other order lies lower.", "In one direction its order has next to no stiffness, since its layers or chains are hardly coupled or since couplings cancel, and a lone layer or chain of such spins never quite orders. So the Monte Carlo's figure is only an estimate: the temperature at which the order spreads across the finite sample that was simulated, or across one of its layers. Whether and where the real crystal orders would depend on its anisotropy and on quantum fluctuations, which are left out.", "The magnons are from linear spin-wave theory without anisotropy, and a softer mode lies below the long waves, so no speed is given for them."]}, "run_times": {"this_property": ["r²SCAN+U single point, 16 runs (spin-polarised): from 8 s (22 atoms, 72 k-points) to 33 s (44 atoms, 36 k-points) on 16 vCPUs (AMD EPYC), summing to 4.9 min.", "UppASD, classical Heisenberg Monte Carlo temperature scan with the model's ground state and spin waves (4 spins and 28 couplings per cell, supercells of some thousands of spins): 27 s on 16 vCPUs (AMD EPYC).", "Together these used 85 vCPU-minutes."]}}